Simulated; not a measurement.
{"subject": "A step of wet etching: the Si–N bond of Si(CH₃)₂(NH₂)–NHSiH₃, attacked in water by HF with H₃O⁺, with 3 further water molecules", "context": "The cluster is a free molecule that stands for one site of SiCN, with no lattice to hold it. The etchant is met in acidified HF. Clusters and etchants are crossed systematically, so this needn't be a workable etch, and one step's rate isn't a film's etch rate.", "cluster_smiles": "C[Si:1](C)(N)[NH:2][SiH3]", "etchant_smiles": "[FH:3].[OH3+]", "numbered_atoms": "1 is the centre, 2 leaves it, and 3 or an atom like it attacks. Protons on N, O, S and halogens are free to move, so the names are of the starting forms.", "total_charge": 1, "method": {"search": "A learned potential (OrbMol-v2), with a correction for the solvent that we fitted to DFT, searched at random for the complexes, intermediates and saddles, with protons passing directly or by way of the other molecules. It kept only paths on which the named etchant breaks the named bond, though a water may bind the centre too, and which leave the cluster's other bonds whole. So an attack by another of the molecules, on another bond or on a capping group may be faster. Most of that search ran on a quicker network that we taught to copy the potential, which then refined the lowest. All structures are closed shells, so no path by way of radicals, or of the solid's own electrons and holes, was searched.", "structures_and_vibrations": "B3LYP-D4 in PySCF, in a C-PCM continuum of water with SMD's radii (but at least 2 Å for metals), then converged the lowest candidates, followed each saddle downhill to both its ends by relaxations in short steps, and gave the vibrations, by differences of its forces. Its basis is def2-SVP on H to F, and def2-TZVP on heavier atoms without the main groups' f functions, with diffuse functions on N, chalcogens and halogens. Every structure, vibration and energy here is from DFT or beyond. ", "energies": "Final energies are single points by PySCF, in the def2-TZVPD basis with density fitting, in SMD's continuum of water at 25 °C, with SMD18's radii for Br and I and at least 2 Å for each metal. Elements past Kr have def2's scalar-relativistic core potentials, and there is no other relativity, no spin–orbit coupling and no counterpoise correction. The second continuum is C-PCM, with 1.2 times the van der Waals radii (1.32 Å for H, and at least 2.4 Å for metals) and no surface tensions. The values in a vacuum are on the same structures. There most ions with two or more negative charges don't bind their last electrons, which only the basis holds in. CCSD(T) is a composite estimate of its basis limit in a vacuum, with ωB97M-V's solvation energy added: Hartree–Fock in quadruple zeta, MP2's correlation extrapolated from triple and quadruple zeta (both by PySCF), and Psi4's DLPNO-CCSD(T) less its local MP2 in triple zeta, with its normal cut-offs, but for a tight one on pairs and looser ones on triples. The bases are jun-cc-pV(n+d)Z for H, B to F and Al to Cl, cc-pwCVnZ for the d block, and aug-cc-pwCVnZ less its highest diffuse shell for the heavier p block, with core potentials from Cu on. The d block's outer cores and the heavier p block's d shells are correlated, and other cores are frozen. On 14 small reactions of ours, the local approximation was 0.014 eV (0.6% of their mean size) from canonical CCSD(T) on average, and at most 0.04 eV (3%), and bound every complex a little too weakly.", "charges_and_bond_orders": "Charges, Wiberg's bond orders (both in intrinsic atomic orbitals) and frontier levels are ωB97M-V's in SMD. Atoms are numbered by their lines in that point's own structure, and angles are in degrees.", "free_energies": "A free energy adds to each method's energy the zero-point and thermal terms of a rigid rotor and harmonic oscillator, with Grimme's free-rotor entropy for soft modes, at 1 mol/L. Each state is the lowest arrangement that was found for it, with no symmetry number or entropy of conformers, so values are for one bond. Changes of conformer and of hydrogen bonds, the moves of protons away from an intermediate's centre or within the reactants' and products' complexes, and a metal's uptake of water are all taken to be fast.", "barriers_and_rates": "The barrier is the largest rise in free energy along the path, from the separate reactants, their complex, or any intermediate that is reached before that rise's top. B3LYP-D4, with estimated thermal terms, judges which minima off the path are so reached. But where such a minimum seemed deep enough to raise the barrier, and its way in lay within about 30 kJ/mol of that top, ωB97M-V at 25 °C settles it for all methods. Every method's barrier is along the path that is lowest by ωB97M-V, which needn't be its own lowest. Rates are Eyring's, with no tunnelling or recrossing. The continuum is that of pure water at 25 °C at every temperature, which is a rough stand-in for a hot or concentrated bath, and its own entropy is counted in the energy. Bringing molecules together costs a gas's entropy here, so a barrier from the separate reactants probably grows too fast with temperature, by roughly 15 kJ/mol in 100 K, and these rates give no reliable activation energy."}, "known_errors": "These calculations missed their check against measurements, in every method. On 31 measured rates of molecules in water, ωB97M-V's barriers are 13 kJ/mol (17%) off on average, which is over a hundredfold in rate. It orders 49 of 53 clearly different pairs of molecules' rates rightly, but its differences are about as far off as the measured ones are large. Against 19 etch rates of Si, Ge and their compounds, each taken as one site's barrier, it's 27 kJ/mol (30%) off, and orders only 16 of 21 clear pairs rightly, so it doesn't predict selectivities. Its 22 activation energies are 30 kJ/mol (51%) too low on average. No molecule tested an oxidation, fluoride's attack on Si, or any bond of Si or Ge but Si–O, and nothing tested HfO₂, ZrO₂, a low-k film or any III–V compound but AlN. For Si–N bonds, ωB97M-V's barriers are 38 kJ/mol (40%) too low on average against six etch rates of silicon nitride, and they wrongly make it faster than silica in dilute HF. In our own tests, three new searches in place of the one, with an earlier and less thorough way of following them up, moved 102 barriers by 4 kJ/mol (6%) on average, 13 of them by over 10, and by at most 26. Converging and vibrating the structures again in a triple-zeta basis on every atom moved 21 smaller cases' barriers by 1.2 kJ/mol (1.4%) on average, and by at most 4. The forces leave out the grid's response. Adding it, on a finer grid, moved 34 structures' free energies by 0.3 kJ/mol on average (0.4% of a typical barrier), and by at most 3.", "separate_reactants": {"about": "The zero of every level is the cluster alone at 1 mol/L, and the etchant together with its waters at 1 mol/L, each in the continuum. That leaves out the coming together of HF and H₃O⁺ from a dilute bath, whose free energy is +21 kJ/mol by ωB97M-V at 1 mol/L, from three waters round each.", "cluster": {"centre": "Si2", "centre's_charge": 1.62, "centre's_neighbours": [{"atoms": "Si2–N5", "group": "NH(Si), which leaves", "length_ang": 1.748, "bond_order": 0.73, "charge": -1.2, "hydrogen_bonds_accepted": 0}, {"atoms": "Si2–C1", "group": "CH₃", "length_ang": 1.865, "bond_order": 0.81, "charge": -0.91, "angle_from_the_leaving_atom": 110}, {"atoms": "Si2–C3", "group": "CH₃", "length_ang": 1.864, "bond_order": 0.81, "charge": -0.91, "angle_from_the_leaving_atom": 109}, {"atoms": "Si2–N4", "group": "NH₂", "length_ang": 1.728, "bond_order": 0.83, "charge": -1.04, "hydrogen_bonds_accepted": 0, "angle_from_the_leaving_atom": 109}], "highest_filled_eV": -9.219, "lowest_empty_eV": 0.959, "imaginary_modes_counted_as_real_per_cm": ["16i"]}, "etchant_with_its_waters": {"molecules": "HF + H₃O⁺ + 3 H₂O", "highest_filled_eV": -12.274, "imaginary_modes_counted_as_real_per_cm": ["30i"]}}, "mechanism": "associative: the centre takes a new group, and the bond breaks afterwards", "lowest_path_found": [{"point": "the reactants' complex", "molecules": "Si₂C₂H₁₃N₂⁺ + HF + 4 H₂O", "free_energy_at_25_C_kJ_per_mol": {"ωB97M-V": -43.8, "PBE0-D3(BJ)": -43.8, "r²SCAN-D4": -38.8, "LC-ωPBE-D3(BJ)": -43.1, "ωB97M-V in C-PCM": -49.7}, "energy_without_thermal_terms_by_ωB97M-V_kJ_per_mol": -113.7, "centre": "Si2", "centre's_charge": 1.61, "centre's_neighbours": [{"atoms": "Si2–N5", "group": "NH(Si), which leaves", "length_ang": 1.708, "bond_order": 0.86, "charge": -1.18, "hydrogen_bonds_accepted": 0}, {"atoms": "Si2–C1", "group": "CH₃", "length_ang": 1.848, "bond_order": 0.87, "charge": -0.91, "angle_from_the_leaving_atom": 113}, {"atoms": "Si2–C3", "group": "CH₃", "length_ang": 1.847, "bond_order": 0.88, "charge": -0.91, "angle_from_the_leaving_atom": 112}, {"atoms": "Si2–N4", "group": "NH₃", "length_ang": 1.859, "bond_order": 0.56, "charge": -0.79, "hydrogen_bonds_accepted": 0, "angle_from_the_leaving_atom": 106}]}, {"point": "saddle 1", "what": "Between the two ends of its descents, Si2–F7 forms and H32 moves from F7 to O10.", "unstable_mode_per_cm": "161i", "that_mode_mostly_changes": ["Si2–F7", "F7–H32", "O10–H32"], "free_energy_at_25_C_kJ_per_mol": {"ωB97M-V": -16.6, "PBE0-D3(BJ)": -12.0, "r²SCAN-D4": -14.9, "LC-ωPBE-D3(BJ)": -14.2, "ωB97M-V in C-PCM": -18.2}, "energy_without_thermal_terms_by_ωB97M-V_kJ_per_mol": -93.5, "centre": "Si2", "centre's_charge": 1.59, "centre's_neighbours": [{"atoms": "Si2–N5", "group": "NH(Si), which leaves", "length_ang": 1.746, "bond_order": 0.79, "charge": -1.15, "hydrogen_bonds_accepted": 1}, {"atoms": "Si2–C1", "group": "CH₃", "length_ang": 1.861, "bond_order": 0.85, "charge": -0.89, "angle_from_the_leaving_atom": 119}, {"atoms": "Si2–C3", "group": "CH₃", "length_ang": 1.856, "bond_order": 0.86, "charge": -0.9, "angle_from_the_leaving_atom": 118}, {"atoms": "Si2–N4", "group": "NH₃", "length_ang": 1.905, "bond_order": 0.54, "charge": -0.77, "hydrogen_bonds_accepted": 0, "angle_from_the_leaving_atom": 95}, {"atoms": "Si2–F7", "group": "F", "length_ang": 2.337, "bond_order": 0.14, "charge": -0.57, "hydrogen_bonds_accepted": 1, "angle_from_the_leaving_atom": 79}], "other_changing_bonds": [{"atoms": "F7–H32", "length_ang": 1.154, "bond_order": 0.39}, {"atoms": "O10–H32", "length_ang": 1.192, "bond_order": 0.43}]}, {"point": "intermediate 1", "what": "an adduct", "molecules": "Si₂C₂H₁₃N₂F + H₃O⁺ + 3 H₂O", "free_energy_at_25_C_kJ_per_mol": {"ωB97M-V": -44.2, "PBE0-D3(BJ)": -39.7, "r²SCAN-D4": -42.8, "LC-ωPBE-D3(BJ)": -41.4, "ωB97M-V in C-PCM": -42.8}, "energy_without_thermal_terms_by_ωB97M-V_kJ_per_mol": -125.2, "centre": "Si2", "centre's_charge": 1.61, "centre's_neighbours": [{"atoms": "Si2–N5", "group": "NH(Si), which leaves", "length_ang": 1.789, "bond_order": 0.71, "charge": -1.12, "hydrogen_bonds_accepted": 1}, {"atoms": "Si2–C1", "group": "CH₃", "length_ang": 1.877, "bond_order": 0.83, "charge": -0.89, "angle_from_the_leaving_atom": 121}, {"atoms": "Si2–C3", "group": "CH₃", "length_ang": 1.872, "bond_order": 0.83, "charge": -0.9, "angle_from_the_leaving_atom": 119}, {"atoms": "Si2–N4", "group": "NH₃", "length_ang": 2.065, "bond_order": 0.39, "charge": -0.77, "hydrogen_bonds_accepted": 0, "angle_from_the_leaving_atom": 87}, {"atoms": "Si2–F7", "group": "F", "length_ang": 1.787, "bond_order": 0.42, "charge": -0.61, "hydrogen_bonds_accepted": 1, "angle_from_the_leaving_atom": 87}]}, {"point": "saddle 2", "what": "Between the two ends of its descents, H29 moves from O9 to N5.", "unstable_mode_per_cm": "798i", "that_mode_mostly_changes": ["N5–H29", "O9–H29"], "free_energy_at_25_C_kJ_per_mol": {"ωB97M-V": -47.9, "PBE0-D3(BJ)": -45.5, "r²SCAN-D4": -49.0, "LC-ωPBE-D3(BJ)": -47.0, "ωB97M-V in C-PCM": -50.1}, "energy_without_thermal_terms_by_ωB97M-V_kJ_per_mol": -120.7, "note": "By ωB97M-V, with the thermal terms, it lies under a neighbouring minimum, and so is no barrier from that side.", "centre": "Si2", "centre's_charge": 1.62, "centre's_neighbours": [{"atoms": "Si2–N5", "group": "NH(Si), which leaves", "length_ang": 1.818, "bond_order": 0.67, "charge": -1.06, "hydrogen_bonds_accepted": 1}, {"atoms": "Si2–C1", "group": "CH₃", "length_ang": 1.873, "bond_order": 0.84, "charge": -0.89, "angle_from_the_leaving_atom": 119}, {"atoms": "Si2–C3", "group": "CH₃", "length_ang": 1.868, "bond_order": 0.84, "charge": -0.9, "angle_from_the_leaving_atom": 118}, {"atoms": "Si2–N4", "group": "NH₃", "length_ang": 2.055, "bond_order": 0.4, "charge": -0.77, "hydrogen_bonds_accepted": 0, "angle_from_the_leaving_atom": 86}, {"atoms": "Si2–F7", "group": "F", "length_ang": 1.78, "bond_order": 0.42, "charge": -0.61, "hydrogen_bonds_accepted": 1, "angle_from_the_leaving_atom": 87}], "other_changing_bonds": [{"atoms": "N5–H29", "length_ang": 1.358, "bond_order": 0.37}, {"atoms": "O9–H29", "length_ang": 1.171, "bond_order": 0.47}]}, {"point": "intermediate 2", "what": "an adduct", "molecules": "Si₂C₂H₁₄N₂F⁺ + 4 H₂O", "free_energy_at_25_C_kJ_per_mol": {"ωB97M-V": -78.1, "PBE0-D3(BJ)": -68.8, "r²SCAN-D4": -69.2, "LC-ωPBE-D3(BJ)": -73.7, "ωB97M-V in C-PCM": -82.1}, "energy_without_thermal_terms_by_ωB97M-V_kJ_per_mol": -154.2, "centre": "Si2", "centre's_charge": 1.64, "centre's_neighbours": [{"atoms": "Si2–N5", "group": "NH₂(Si), which leaves", "length_ang": 2.05, "bond_order": 0.41, "charge": -0.94, "hydrogen_bonds_accepted": 0}, {"atoms": "Si2–C1", "group": "CH₃", "length_ang": 1.864, "bond_order": 0.85, "charge": -0.9, "angle_from_the_leaving_atom": 93}, {"atoms": "Si2–C3", "group": "CH₃", "length_ang": 1.862, "bond_order": 0.84, "charge": -0.9, "angle_from_the_leaving_atom": 92}, {"atoms": "Si2–N4", "group": "NH₃", "length_ang": 1.97, "bond_order": 0.47, "charge": -0.77, "hydrogen_bonds_accepted": 0, "angle_from_the_leaving_atom": 169}, {"atoms": "Si2–F7", "group": "F", "length_ang": 1.668, "bond_order": 0.57, "charge": -0.58, "hydrogen_bonds_accepted": 1, "angle_from_the_leaving_atom": 84}], "imaginary_modes_counted_as_real_per_cm": ["14i"]}, {"point": "saddle 3", "what": "Between the two ends of its descents, Si2–N5 breaks.", "unstable_mode_per_cm": "73i", "that_mode_mostly_changes": ["Si2–N5"], "free_energy_at_25_C_kJ_per_mol": {"ωB97M-V": -58.4, "PBE0-D3(BJ)": -48.4, "r²SCAN-D4": -47.7, "LC-ωPBE-D3(BJ)": -50.1, "ωB97M-V in C-PCM": -65.5}, "energy_without_thermal_terms_by_ωB97M-V_kJ_per_mol": -132.4, "centre": "Si2", "centre's_charge": 1.68, "centre's_neighbours": [{"atoms": "Si2–N5", "group": "NH₂(Si), which leaves", "length_ang": 2.549, "bond_order": 0.18, "charge": -0.99, "hydrogen_bonds_accepted": 0}, {"atoms": "Si2–C1", "group": "CH₃", "length_ang": 1.852, "bond_order": 0.88, "charge": -0.89, "angle_from_the_leaving_atom": 81}, {"atoms": "Si2–C3", "group": "CH₃", "length_ang": 1.85, "bond_order": 0.87, "charge": -0.9, "angle_from_the_leaving_atom": 84}, {"atoms": "Si2–N4", "group": "NH₃", "length_ang": 1.844, "bond_order": 0.61, "charge": -0.78, "hydrogen_bonds_accepted": 0, "angle_from_the_leaving_atom": 80}, {"atoms": "Si2–F7", "group": "F", "length_ang": 1.68, "bond_order": 0.55, "charge": -0.6, "hydrogen_bonds_accepted": 1, "angle_from_the_leaving_atom": 173}]}, {"point": "the products' complex", "molecules": "SiC₂H₁₀NOF + SiH₆N⁺ + 3 H₂O", "free_energy_at_25_C_kJ_per_mol": {"ωB97M-V": -100.9, "PBE0-D3(BJ)": -89.3, "r²SCAN-D4": -95.2, "LC-ωPBE-D3(BJ)": -93.4, "ωB97M-V in C-PCM": -108.9}, "energy_without_thermal_terms_by_ωB97M-V_kJ_per_mol": -183.6, "centre": "Si2", "centre's_charge": 1.68, "centre's_neighbours": [{"atoms": "Si2–N5", "group": "NH₃(Si), which leaves", "length_ang": 4.02, "bond_order": 0, "charge": -0.79, "hydrogen_bonds_accepted": 0}, {"atoms": "Si2–C1", "group": "CH₃", "length_ang": 1.876, "bond_order": 0.8, "charge": -0.91}, {"atoms": "Si2–C3", "group": "CH₃", "length_ang": 1.872, "bond_order": 0.81, "charge": -0.91}, {"atoms": "Si2–N4", "group": "NH₃", "length_ang": 2.066, "bond_order": 0.37, "charge": -0.77, "hydrogen_bonds_accepted": 0}, {"atoms": "Si2–F7", "group": "F", "length_ang": 1.778, "bond_order": 0.44, "charge": -0.63, "hydrogen_bonds_accepted": 1}, {"atoms": "Si2–O11", "group": "OH", "length_ang": 1.688, "bond_order": 0.71, "charge": -0.89, "hydrogen_bonds_accepted": 1}]}], "barrier": {"at_25_C_kJ_per_mol": {"ωB97M-V": 27.2, "PBE0-D3(BJ)": 31.8, "r²SCAN-D4": 23.9, "LC-ωPBE-D3(BJ)": 28.9, "ωB97M-V in C-PCM": 31.5}, "range_over_the_methods_kJ_per_mol": 7.9, "that_range_as_percent_of_ωB97M-V's_barrier": 29, "by_ωB97M-V_it_runs": "from the reactants' complex to saddle 1", "its_parts_by_ωB97M-V_kJ_per_mol": {"energy_in_a_vacuum": 27.2, "the_continuum": -7.1, "zero_point_energy": 1.3, "thermal_enthalpy": -5.1, "minus_T_times_entropy": 10.9}, "the_same_rise_by_the_structures'_B3LYP-D4_kJ_per_mol": 37.8}, "rates": [{"celsius": 25, "barrier_by_ωB97M-V_kJ_per_mol": 27.2, "log10_of_the_rate_per_second_with_1_mol_per_L_of_etchant_with_its_parts_together": {"ωB97M-V": 8.0, "PBE0-D3(BJ)": 7.2, "r²SCAN-D4": 8.6, "LC-ωPBE-D3(BJ)": 7.7, "ωB97M-V in C-PCM": 7.3}}, {"celsius": 80, "barrier_by_ωB97M-V_kJ_per_mol": 29.1, "log10_of_the_rate_per_second_with_1_mol_per_L_of_etchant_with_its_parts_together": {"ωB97M-V": 8.6, "PBE0-D3(BJ)": 7.9, "r²SCAN-D4": 9.1, "LC-ωPBE-D3(BJ)": 8.3, "ωB97M-V in C-PCM": 7.9}}], "net_reaction": {"about": "That bond's reaction with the neutral reagent, between separate molecules in the continuum with no explicit water, each at 1 mol/L but for water, which is pure. Against eight measured equilibria, ωB97M-V's net reactions are 28 kJ/mol (109%) too favourable for the four in which HF replaces a borate's OH, and 6 (47%) off on average for the rest. Against the NBS tables (Wagman et al., J. Phys. Chem. Ref. Data 11, Suppl. 2, 1982), ωB97M-V in SMD hydrates a lone HF 14 kJ/mol (43%) too weakly, and a water 4 kJ/mol (16%) too strongly, which by itself makes the side with HF too high.", "smiles": "C[Si](C)(N)N[SiH3] + F >> C[Si](C)(N)F + N[SiH3]", "free_energy_at_25_C_kJ_per_mol": {"ωB97M-V": -88.2, "PBE0-D3(BJ)": -82.3, "r²SCAN-D4": -91.3, "LC-ωPBE-D3(BJ)": -82.8, "CCSD(T)": -85.4, "ωB97M-V in C-PCM": -88.5}, "energy_without_thermal_terms_by_ωB97M-V_kJ_per_mol": -84.2}, "other_saddles_or_held_points": {"about": "These are the structures' own B3LYP-D4 energies, with no thermal terms, above the reactants' complex. None is on the paths above.", "list": [{"between": ["the reactants' complex", "intermediate 2"], "is_a_saddle": true, "energy_kJ_per_mol": 43.7, "changing_bonds_ang": ["Si–F 2.53", "F–H 1.64"]}]}, "starts_in_the_search": 10591, "series": ["Si–NHSiH₃, with NH₂ or CH₃ on the centre, in which what changes is the number of CH₃ groups on the centre", "Si(CH₃)₂(NH₂)–NHSiH₃ with each etchant"], "structures_ang": {"the separate cluster": ["C 0.897 -0.432 -1.919", "Si -0.226 0.006 -0.495", "C -1.504 1.267 -0.995", "N -1.025 -1.435 0.025", "N 0.718 0.642 0.831", "Si 0.964 -0.075 2.375", "H 0.323 -0.764 -2.800", "H 1.501 0.442 -2.215", "H 1.592 -1.239 -1.634", "H -2.058 0.946 -1.892", "H -2.231 1.432 -0.182", "H -1.025 2.236 -1.218", "H -0.502 -2.303 0.130", "H -1.777 -1.390 0.711", "H 1.195 1.532 0.678", "H 1.566 -1.434 2.292", "H 1.887 0.795 3.150", "H -0.295 -0.225 3.157"], "the reactants' complex": ["C 3.028 -0.084 -0.180", "Si 1.475 -0.041 0.820", "C 1.677 -0.169 2.652", "N 0.602 -1.610 0.339", "N 0.430 1.233 0.369", "Si -0.697 2.168 1.293", "F -2.685 1.505 -1.653", "O -2.571 -0.855 -1.260", "O -0.113 1.516 -2.616", "O -0.120 -1.204 -2.405", "O -2.115 -1.529 1.363", "H 3.596 -1.008 0.017", "H 2.800 -0.040 -1.257", "H 3.668 0.777 0.073", "H 0.703 -0.249 3.160", "H 2.269 -1.064 2.904", "H 2.202 0.715 3.047", "H 0.419 -1.624 -0.686", "H -0.326 -1.687 0.800", "H 0.394 1.420 -0.640", "H -0.099 2.516 2.605", "H -1.973 1.453 1.569", "H -1.007 3.406 0.540", "H 0.068 2.035 -3.414", "H -1.722 -1.114 -1.700", "H -2.455 -1.079 -0.304", "H -2.657 0.483 -1.446", "H -0.013 -0.246 -2.630", "H -1.058 1.673 -2.400", "H 1.134 -2.458 0.569", "H 0.040 -1.701 -3.221", "H -2.579 -2.313 1.696", "H -2.317 -0.823 1.998"], "saddle 1": ["C -0.135 1.353 -1.235", "Si -0.230 -0.505 -1.221", "C 0.267 -1.412 -2.762", "N -2.121 -0.667 -1.390", "N -0.125 -1.355 0.300", "Si 1.270 -2.122 1.027", "F 2.055 -0.325 -0.769", "O 1.279 2.299 2.248", "O -3.230 0.962 0.708", "O 2.919 1.513 0.405", "O -0.898 0.650 2.210", "H -0.104 1.752 -0.210", "H 0.765 1.699 -1.764", "H -1.015 1.782 -1.739", "H -0.149 -2.433 -2.751", "H -0.142 -0.890 -3.644", "H 1.357 -1.478 -2.873", "H -2.449 -0.284 -2.284", "H -2.456 -1.637 -1.354", "H -0.972 -1.887 0.513", "H 2.100 -2.910 0.086", "H 2.119 -1.175 1.783", "H 0.692 -3.076 2.013", "H -0.591 -0.066 1.599", "H -2.477 0.908 1.342", "H 0.483 1.709 2.292", "H 1.685 2.254 3.128", "H -3.989 0.599 1.188", "H -2.618 -0.137 -0.640", "H 2.269 1.818 1.130", "H 3.028 2.262 -0.204", "H 2.466 0.589 -0.196", "H -1.052 0.211 3.062"], "intermediate 1": ["C -0.967 -1.425 0.585", "Si 0.442 -0.340 1.185", "C 1.217 -0.644 2.862", "N -0.942 0.915 2.065", "N 0.973 1.076 0.230", "Si 2.566 1.147 -0.505", "F 1.651 -1.293 0.278", "O -0.732 -0.700 -3.210", "O -0.820 1.353 -1.730", "O -2.958 1.420 -0.246", "O 1.124 -2.341 -2.155", "H -1.290 -1.100 -0.417", "H -1.846 -1.392 1.245", "H -0.638 -2.471 0.499", "H 2.034 -1.378 2.817", "H 0.460 -1.011 3.576", "H 1.622 0.297 3.272", "H -0.534 1.741 2.513", "H -1.460 0.418 2.796", "H 0.733 1.978 0.649", "H 2.799 2.577 -0.837", "H 3.660 0.705 0.393", "H 2.614 0.369 -1.762", "H 1.328 -1.997 -1.256", "H -1.703 1.372 -1.232", "H -0.443 -0.483 -4.110", "H -1.642 1.247 1.388", "H -0.797 0.516 -2.348", "H -0.094 1.224 -1.000", "H -3.506 0.620 -0.289", "H -3.570 2.157 -0.402", "H -0.044 -1.325 -2.847", "H 0.764 -3.229 -2.009"], "saddle 2": ["C -0.981 -1.458 0.573", "Si 0.412 -0.361 1.175", "C 1.234 -0.605 2.835", "N -0.977 0.877 2.046", "N 0.906 1.082 0.185", "Si 2.536 1.155 -0.520", "F 1.632 -1.278 0.260", "O -0.713 -0.745 -3.217", "O -0.760 1.366 -1.696", "O -2.966 1.482 -0.204", "O 1.171 -2.392 -2.168", "H -1.340 -1.099 -0.406", "H -1.842 -1.467 1.258", "H -0.633 -2.493 0.437", "H 2.043 -1.347 2.793", "H 0.498 -0.931 3.587", "H 1.661 0.349 3.189", "H -0.579 1.707 2.497", "H -1.488 0.373 2.776", "H 0.713 1.967 0.666", "H 2.754 2.584 -0.861", "H 3.585 0.731 0.432", "H 2.589 0.357 -1.761", "H 1.350 -2.035 -1.270", "H -1.647 1.406 -1.237", "H -0.441 -0.538 -4.124", "H -1.683 1.205 1.370", "H -0.757 0.550 -2.300", "H 0.025 1.204 -0.841", "H -3.577 0.733 -0.293", "H -3.522 2.273 -0.298", "H -0.022 -1.370 -2.867", "H 0.817 -3.282 -2.017"], "intermediate 2": ["C 2.800 -0.586 1.015", "Si 1.005 -0.373 0.560", "C -0.005 -1.703 -0.264", "N 0.400 -0.863 2.370", "N 1.453 0.485 -1.247", "Si 2.048 2.180 -1.248", "F 0.277 1.095 0.873", "O -3.680 -0.299 0.226", "O -0.960 0.556 -2.948", "O -2.482 -0.732 2.656", "O -2.082 1.722 -0.693", "H 3.117 0.246 1.666", "H 3.474 -0.614 0.147", "H 2.933 -1.517 1.588", "H -1.007 -1.304 -0.492", "H -0.133 -2.582 0.386", "H 0.448 -2.030 -1.212", "H 0.783 -0.239 3.087", "H -0.635 -0.831 2.468", "H 2.130 -0.137 -1.705", "H 2.834 2.402 -2.483", "H 2.901 2.377 -0.059", "H 0.865 3.061 -1.220", "H -1.708 1.361 -1.529", "H -2.938 -0.626 1.784", "H -1.334 1.699 -0.072", "H -3.530 -1.050 -0.369", "H -0.919 1.063 -3.775", "H 0.692 -1.812 2.626", "H 0.608 0.439 -1.847", "H -3.120 0.432 -0.142", "H -2.867 -1.531 3.046", "H -1.366 -0.291 -3.192"], "saddle 3": ["C 2.948 0.352 0.133", "Si 1.214 -0.111 -0.325", "C 0.259 -1.590 0.242", "N 0.097 1.308 -0.701", "N 0.791 0.743 2.038", "Si 1.127 -0.321 3.394", "F 1.443 -0.472 -1.951", "O -3.286 -0.191 -0.348", "O -0.391 -1.643 -3.710", "O -1.830 0.397 -2.613", "O -1.980 1.563 1.279", "H 3.261 -0.139 1.065", "H 3.641 0.059 -0.671", "H 3.029 1.440 0.281", "H 0.850 -2.181 0.959", "H -0.680 -1.297 0.731", "H 0.021 -2.236 -0.617", "H 0.615 2.163 -0.935", "H -0.191 1.049 2.032", "H 1.362 1.593 2.050", "H 0.005 -1.281 3.494", "H 2.396 -1.042 3.139", "H 1.256 0.418 4.677", "H -2.796 -0.049 -1.193", "H -2.256 0.942 -3.293", "H -0.570 1.549 0.062", "H -3.092 -1.106 -0.094", "H -1.411 -0.362 -3.091", "H -0.677 -2.530 -3.441", "H 0.365 -1.435 -3.128", "H -0.509 1.082 -1.522", "H -2.532 0.935 0.745", "H -2.480 2.392 1.311"], "the products' complex": ["C -1.074 -1.627 -0.992", "Si 0.566 -1.585 -0.085", "C 1.246 -3.130 0.727", "N 1.507 -2.125 -1.842", "N -1.658 1.350 1.527", "Si -3.229 1.238 0.600", "F -0.156 -0.946 1.409", "O 0.090 3.168 0.320", "O 1.790 1.619 1.850", "O 0.701 1.751 -1.908", "O 1.547 -0.218 -0.213", "H -1.925 -1.690 -0.297", "H -1.139 -2.478 -1.688", "H -1.193 -0.707 -1.590", "H 2.342 -3.051 0.829", "H 1.041 -4.021 0.111", "H 0.822 -3.296 1.728", "H 2.522 -2.193 -1.722", "H 1.188 -3.028 -2.204", "H -1.099 0.465 1.496", "H -2.843 1.169 -0.819", "H -3.907 0.018 1.074", "H -3.973 2.469 0.930", "H 1.596 0.361 0.585", "H 1.289 2.332 1.394", "H -1.039 2.103 1.131", "H -0.071 4.115 0.194", "H 2.701 1.943 1.903", "H 1.349 -1.437 -2.585", "H 0.299 2.786 -0.573", "H 1.064 0.995 -1.381", "H -1.801 1.571 2.522", "H 1.448 2.080 -2.430"]}, "run_times": ["search by a learned potential (OrbMol-v2) plus a model of solvation (33 atoms): 1,013 s on 32 vCPUs (AMD EPYC).", "convergence of saddles, with the descents to their ends, by B3LYP-D4 in C-PCM water, in PySCF, 4 runs (33 atoms): 503 to 866 s each on 8 vCPUs (AMD EPYC).", "relaxation of the lowest candidates by B3LYP-D4 in C-PCM water, in PySCF, 5 runs (33 atoms): 70 to 645 s each on 8 vCPUs (AMD EPYC, Intel Xeon).", "vibrations by B3LYP-D4 in C-PCM water, in PySCF, 7 runs (33 atoms): 629 to 1,124 s each on 32 vCPUs (AMD EPYC, Intel Xeon).", "search by a learned potential (OrbMol-v2) plus a model of solvation, 3 runs (13 to 18 atoms): 31 to 392 s each on 16 vCPUs (AMD EPYC).", "relaxation of the lowest candidates by B3LYP-D4 in C-PCM water, in PySCF, 5 runs (2 to 18 atoms): 12 to 250 s each on 4 vCPUs (AMD EPYC, Intel Xeon).", "vibrations by B3LYP-D4 in C-PCM water, in PySCF (18 atoms): 185 s on 16 vCPUs (Intel Xeon).", "vibrations by B3LYP-D4 in C-PCM water, in PySCF, 4 runs (2 to 15 atoms): 7 to 311 s each on 4 vCPUs (AMD EPYC).", "search by a learned potential (OrbMol-v2) plus a model of solvation, 2 runs (2 to 7 atoms): 11 to 22 s each on 4 vCPUs (AMD EPYC).", "def2-TZVPD single points in PySCF, in four functionals in SMD water, and in ωB97M-V also in C-PCM and a vacuum, 12 runs (2 to 33 atoms): 11 to 1,378 s each on 4 vCPUs (AMD EPYC)."]}